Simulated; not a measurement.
{"formula": "EuCu2Sb2", "space_group": "P4/nmm", "property": "relaxed structure and formation energy", "method": {"name": "r²SCAN", "program": "dft", "known_error": "On compounds other than oxides and halides in our tests, it missed measured formation enthalpies by 0.06 eV per atom and volumes by 1.6% on average. Its competing phases and elements may have used one too. Put on one zero, their energies agreed within 0.13 meV per atom in nine of ten, but about one magnetic run in fifty ended in another state."}, "notes": ["A learned potential took the relaxation's first steps, and DFT finished it. No distortion of lower symmetry was looked for, except any that an order of spins or orbitals brings, so the crystal may be unstable against one.", "The values with spin–orbit coupling rest on a further run, with no atom moved and the spins started along c. All the others leave it out.", "The hull is built from a list of measured and predicted phases of these elements, in the same method. Most of those were relaxed by a learned potential and then loosely by DFT, which in a few left the potential's cell as it was.", "In our tests the cohesive energies of 22 transition metals missed by 0.4 eV per atom on average, and a compound carries its elements' errors in proportion.", "The states at the Fermi level are averaged over about 0.1 eV.", "A label such as Cu1 counts that element's sites, in the structure's order.", "Our list of phases has no other structure of this formula, so none was compared.", "r²SCAN puts Eu's filled 4f levels too high, which narrows the gap of a compound of divalent Eu or closes it, and its volume can be 5% too small.", "r²SCAN can choose the wrong magnetic order in a metal."], "caution": "Some of these results are doubtful; see the notes after them.", "structure": {"origin_choice": 2, "cell": {"a": 4.531, "c": 10.632}, "sites": [["Eu", "2c", 0.25, 0.25, 0.2375], ["Cu", "2a", 0.75, 0.25, 0], ["Cu", "2c", 0.25, 0.25, 0.6319], ["Sb", "2b", 0.75, 0.25, 0.5], ["Sb", "2c", 0.25, 0.25, 0.8699]], "relaxed_in": "r²SCAN", "before_relaxation": {"source": "a calculated one from the Materials Project", "space_group": "P4/nmm", "origin_choice": 2, "cell": {"a": 4.532, "c": 10.641}, "sites": [["Eu", "2c", 0.25, 0.25, 0.2371], ["Cu", "2a", 0.75, 0.25, 0], ["Cu", "2c", 0.25, 0.25, 0.6327], ["Sb", "2b", 0.75, 0.25, 0.5], ["Sb", "2c", 0.25, 0.25, 0.8703]]}}, "values": {"formation_energy_eV_per_atom": -0.513, "energy_above_hull_meV_per_atom": 18, "cohesive_energy_eV_per_atom": 3.53, "band_gap_eV": 0.0, "states_at_fermi_level_per_eV_per_atom": 0.41, "unenhanced_sommerfeld_coefficient_mJ_per_K2_per_mol_of_atoms": 0.96, "density_g_per_cm3": 7.95, "volume_Å3_per_atom": 21.83, "magnetic_order": "antiferromagnetic", "kind_of_order_is_decided_in_this_method": false, "net_moment_μB_per_formula_unit": 0.0, "formation_energy_with_spin_orbit_eV_per_atom": -0.512, "band_gap_with_spin_orbit_eV": 0.0, "states_at_fermi_level_with_spin_orbit_per_eV_per_atom": 0.45, "dimensions_of_bonding": 3, "is_polar": false, "nearest_neighbours_Å": {"Cu–Sb": 2.53, "Eu–Cu": 3.39}, "neighbours": {"Eu": "8 Cu (4 at 3.39 and 4 at 3.49 Å) and 8 Sb (4 at 3.40 and 4 at 3.59 Å) [1 more Sb at 3.91 Å]", "Cu1": "4 Sb at 2.65 Å, 4 Cu at 3.20 Å and 4 Eu at 3.39 Å", "Cu2": "5 Sb (1 at 2.53 and 4 at 2.66 Å) and 4 Eu at 3.49 Å", "Sb1": "4 Cu at 2.66 Å, 4 Sb at 3.20 Å and 4 Eu at 3.59 Å [distorted cuboctahedron]", "Sb2": "5 Cu (1 at 2.53 and 4 at 2.65 Å) and 4 Eu at 3.40 Å [1 more Eu at 3.91 Å]"}, "lowest_mixture_of_other_formulas": [{"formula": "EuCuSb2", "space_group": "P4/nmm", "share_of_atoms": 0.8, "formation_energy_eV_per_atom": -0.664, "structure_is_by_analogy": true}, {"formula": "Cu", "share_of_atoms": 0.2}], "energy_above_that_mixture_meV_per_atom": 18}, "measured": ["The measured magnetic order of its Eu atoms is antiferromagnetic, in a collinear A-type pattern, at 0.4 K, by neutron diffraction, on a powder (Ryan et al., Journal of Physics: Condensed Matter, 2015).", "The measured ordered moment of its Eu atoms is 7.08 ± 0.15 μB, at 0.4 K, by neutron diffraction, on a powder (Ryan et al., Journal of Physics: Condensed Matter, 2015).", "The measured Néel temperature of its Eu atoms is 5.1 K, by Mössbauer spectroscopy (Ryan et al., Journal of Physics: Condensed Matter, 2015).", "The measured direction of the moments of its Eu atoms is in the basal plane, at 0.4 K, by neutron diffraction, on a powder (Ryan et al., Journal of Physics: Condensed Matter, 2015).", "A real order can be non-collinear, or repeat over a longer distance than any of the few arrangements that are calculated.", "An ordered moment that is measured by neutrons includes the orbital part, and in an antiferromagnet is lowered by zero-point fluctuations of the spins, while a calculated one is the spin within a sphere."], "notes_on_the_results": {"notes": ["The formation energy is relative to distorted bcc Eu (antiferromagnetic in r²SCAN), fcc Cu and rhombohedral Sb.", "The relaxed crystal is itself among the listed phases, one from the Materials Project, and the Materials Project or the COD lists a sample in its space group.", "The magnetic order is undecided, since the lowest states are too close to rank with confidence."]}, "run_times": {"relaxation_and_ground_state": ["r²SCAN single point, 5 runs (10 atoms, spin-polarised): from 10 s (75 k-points) to 33 s (384 k-points) on 4 vCPUs (Intel Xeon), summing to 1.9 min.", "r²SCAN single point, 7 runs (spin-polarised): from 12 s (20 atoms, 98 k-points, light settings) to 30 s (20 atoms, 256 k-points) on 16 vCPUs (AMD EPYC), summing to 2.2 min.", "r²SCAN relaxation (10 atoms, 192 k-points, spin-polarised, 5 steps): 12 s on 16 vCPUs (AMD EPYC).", "r²SCAN single point with band energies (20 atoms, 256 k-points, bands at 75 k-points, spin-polarised): 53 s on 16 vCPUs (AMD EPYC).", "r²SCAN single point with density of states (20 atoms, 50 k-points, 400-point k-mesh for the density of states, spin-polarised): 30 s on 16 vCPUs (AMD EPYC).", "r²SCAN+SOC single point with density of states (20 atoms, 50 k-points, 400-point k-mesh for the density of states): 11 min on 16 vCPUs (AMD EPYC).", "Together these used 4.0 vCPU-hours."]}}